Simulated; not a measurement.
{"formula": "Pd(BF4)F", "space_group": "C2/c", "property": "band gap", "method": {"name": "HSE06, without phonons or spin–orbit coupling, but for the values that name the coupling", "program": "dft", "known_error": "We have no test on such crystals, and in our tests on nine compounds of Pd, Pt or Ir without moments, none an oxide, fluoride or chloride, HSE06 missed the measured gap by 0.3 eV on average, either way."}, "notes": ["If this gap lies between the filled and the empty d levels of Pd, excitations within that shell can absorb light far below it.", "HSE06's band edges were sought on its k-mesh, at points where the ground state's bands lie at or near their edges, and where its own levels pointed to a narrower gap. So a place that symmetry doesn't fix is usually taken from those bands, and is only rough.", "Coordinates of k are in the reciprocal axes of the conventional cell."], "caution": "The crystal's structure or ground state is in some doubt; see the notes after the results.", "values": {"band_gap_eV": 3.15, "gap_type": "direct", "valence_top_at": "near k = (0.56, 0, −0.03)", "conduction_bottom_at": "near k = (0.56, 0, −0.03)", "least_direct_gap_eV": 3.15, "band_gap_with_spin_orbit_eV": 3.08}, "structure": {"cell": {"a": 8.141, "b": 7.11, "c": 6.894, "beta": 119.63}, "sites": [["Pd", "4a", 0, 0, 0], ["B", "4e", 0, 0.3647, 0.25], ["F", "4e", 0, 0.8687, 0.25], ["F", "8f", 0.1051, 0.239, 0.1826], ["F", "8f", 0.1294, 0.4649, 0.4264]], "relaxed_in": "r²SCAN+rVV10", "starting_structure": "a calculated one from the Alexandria database"}, "ground_state": {"method": "r²SCAN+rVV10", "program": "dft", "energy_above_hull_meV_per_atom": 38, "band_gap_eV": 1.19, "magnetic_order": "none"}, "notes_on_the_results": {"notes": ["The conduction bands are as low at a point near k = (0, 0.58, 0), to within 0.01 eV.", "The gap with spin–orbit coupling is HSE06's, less the 0.07 eV that the coupling takes from the gap in r²SCAN on this structure.", "The remaining notes are on the crystal's structure and ground state.", "The crystal lies 38 meV per atom above another structure of this formula, one from our own calculations in space group P4/n."]}, "run_times": {"this_property": ["HSE06 single point with band energies (14 atoms, 100 k-points, bands at 7 k-points): 21 s on 16 vCPUs (AMD EPYC).", "r²SCAN single point, 2 runs (14 atoms): 8 s (60 k-points) and 16 s (243 k-points) on 4 vCPUs (AMD EPYC).", "r²SCAN single point with band energies (14 atoms, 60 k-points, bands at 120 k-points): 8 s on 16 vCPUs (AMD EPYC).", "r²SCAN single point with band energies (14 atoms, 60 k-points, bands at 30 k-points): 11 s on 4 vCPUs (AMD EPYC).", "r²SCAN+SOC single point with band energies (14 atoms, 60 k-points, with a search for the band edges over many further k-points): 12 s on 16 vCPUs (AMD EPYC).", "Together these used 13 vCPU-minutes.", "Of these, the runs added for a study of the band edges with spin–orbit coupling (methods run: r²SCAN, r²SCAN+SOC) used 7.7 vCPU-minutes.", "A calculation may also rest on runs that weren't added for it."]}}